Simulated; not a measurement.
{"formula": "La4SnAsSe2", "space_group": "P2/m", "property": "plasma frequency and Fermi velocity", "method": {"name": "r²SCAN+rVV10", "program": "The DFT code and BoltzTraP2 26.3.1", "known_error": "In our tests on 28 metals, its plasma frequencies missed the measured ones by 13% in the median and were mostly too high, most of all in the magnets Fe and FeSn, at 1.7 and 2.6 times the measured."}, "notes": ["BoltzTraP2 interpolated the bands from 666 irreducible k-points. The sums over the Fermi surface are at 300 K, without spin–orbit coupling. The plasma frequency is Drude's, unscreened. All electrons are taken to have one mean free path λ, which isn't calculated. Correlations that make electrons heavier are left out."], "values": {"plasma_frequency_eV": 3.12, "rms_fermi_velocity_1e5_m_per_s": 6.19, "resistivity_times_mean_free_path_1e-16_ohm_m2": 31.3, "lowest_plasma_frequency_eV": 3.09, "highest_plasma_frequency_eV": 3.17, "resistivity_times_mean_free_path_along_best_axis_1e-16_ohm_m2": 31.1, "resistivity_times_mean_free_path_along_worst_axis_1e-16_ohm_m2": 31.6}, "structure": {"cell": {"a": 7.615, "b": 4.429, "c": 7.669, "beta": 109.61}, "sites": [["La", "2m", 0.2448, 0, 0.7427], ["La", "2n", 0.251, 0.5, 0.2561], ["Sn", "1a", 0, 0, 0], ["As", "1f", 0, 0.5, 0.5], ["Se", "1e", 0.5, 0.5, 0], ["Se", "1g", 0.5, 0, 0.5]], "relaxed_in": "r²SCAN+rVV10", "starting_structure": "a calculated one from the Alexandria database"}, "ground_state": {"method": "r²SCAN+rVV10", "program": "dft", "energy_above_hull_meV_per_atom": 25, "magnetic_order": "none"}, "notes_on_the_results": {"notes": ["The plasma frequency is 3.17 eV at 13° from [10−1], 3.11 at 12° from [101] and 3.09 along b, with a root mean square of 3.12. On their own k-mesh, these sums have 0.30 states per eV and atom at the Fermi level.", "The resistivity times λ is 31.1 × 10⁻¹⁶ Ω m² along [101], 31.2 along b and 31.6 along [10−1], with a harmonic mean of 31.3."]}, "run_times": {"this_property": ["r²SCAN+rVV10 single point with band energies, 5 runs (8 atoms, 200 k-points): from 13 s (bands at 241 k-points) to 26 s (bands at 666 k-points) on 16 vCPUs (AMD EPYC), summing to 97 s.", "BoltzTraP2, band interpolation and Boltzmann transport, 3 runs (8 atoms): from 3 s (4 bands, 100 irreducible k-points) to 4 s (3 bands, 666 irreducible k-points) on 4 vCPUs (AMD EPYC), summing to 10 s.", "Together these used 27 vCPU-minutes."]}}